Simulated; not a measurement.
{"series": "On bare wurtzite ZnO(10-10), one Zn atom takes one OCH₃ after another", "what_changes": "their number", "about": "These values are gathered from the members' own records, and the series may have further members that aren't given here. A pair of members is compared in the methods that have both. The methods disagree on it if two put it in opposite orders, each by more than any stated margin, and it's otherwise too close to tell if one is within that margin. Signs are counted likewise. A percentage is null where the mean size is within the margin. Agreement between methods doesn't show that they're right.", "quantities": [{"quantity": "the energy to take up the last ligand from its acid, in eV", "methods_and_checks": ["A model of a step in thermal atomic layer etching. Materials and reagents are varied systematically, so this pair needn't be a known or workable etch. Each value is the energy of its equation's right side less the left, so a large positive one is a very unfavourable step. What isn't in square brackets is a gas. Each gas is the one written molecule, though some would condense or form dimers, as those of Al and Ga do strongly. Plane-wave PAW DFT, with no zero-point terms. Learned potentials proposed the structures, r²SCAN+rVV10 converged them, and any other method is a single point on those. RPBE has no dispersion term, so can put a state that dispersion binds, as it does a large adsorbed molecule, far too high. This sort missed our check against whether acetylacetone etches oxide powders continuously, a little or not at all, which tests only an order. Over 9 cases, the energy of an atom's whole removal from one flat face in r²SCAN+rVV10 put 7 of 20 like pairs (35%) in the measured order, where the mark was 75% and chance gives 50%. So these energies alone don't tell which oxides an acid etches. No other acid was tested. Split afterwards, 4 of 6 pairs of one valence were right, but only 3 of the other 14. The likely reason is that these energies lack the entropy of the gas that is used up, and so favour a metal that takes more ligands. With two or more ligands on the atom, one search alone can miss a far lower form. "], "members": [{"member": "1", "note": "[surface] + CH₃OH → [Zn with 1 OCH₃, 1 H]. With 1 OCH₃, 1 of the surface's own O has changed site. That state's energy includes this, on which the methods can differ much.", "r²SCAN+rVV10": -1.39, "HSE06-D3(BJ)": -1.25, "rev-vdW-DF2": -1.22, "RPBE": -0.63, "ωB97M-V": -1.42}, {"member": "2", "note": "[Zn with 1 OCH₃, 1 H] + CH₃OH → [Zn with 2 OCH₃, 2 H]. With 1 OCH₃, 1 of the surface's own O has changed site. That state's energy includes this, on which the methods can differ much. With 2 OCH₃, 1 of the surface's own O has changed site. That state's energy includes this, on which the methods can differ much.", "r²SCAN+rVV10": -1.42, "HSE06-D3(BJ)": -1.38, "rev-vdW-DF2": -1.28, "RPBE": -0.7, "ωB97M-V": -1.4}], "agreement": {"margin": 0.03, "all methods but RPBE": {"on_each_member's_sign": {"agree": 2, "disagree": 0}, "on_each_pair's_order": {"agree": 0, "disagree": 0, "too_close_to_tell": 1}}, "all methods": {"on_each_member's_sign": {"agree": 2, "disagree": 0}, "on_each_pair's_order": {"agree": 0, "disagree": 0, "too_close_to_tell": 1}}, "HSE06-D3(BJ) against r²SCAN+rVV10": {"on_each_member's_sign": {"agree": 2, "disagree": 0}, "on_each_pair's_order": {"agree": 0, "disagree": 0, "too_close_to_tell": 1}, "mean_difference": 0.09, "mean_absolute_difference_as_percent_of_the_mean_size": 6.4, "mean_absolute_difference_in_changes_between_members_as_percent_of_their_mean_size": 333.3}, "rev-vdW-DF2 against r²SCAN+rVV10": {"on_each_member's_sign": {"agree": 2, "disagree": 0}, "on_each_pair's_order": {"agree": 0, "disagree": 0, "too_close_to_tell": 1}, "mean_difference": 0.155, "mean_absolute_difference_as_percent_of_the_mean_size": 11.0, "mean_absolute_difference_in_changes_between_members_as_percent_of_their_mean_size": 100.0}, "ωB97M-V against r²SCAN+rVV10": {"on_each_member's_sign": {"agree": 2, "disagree": 0}, "on_each_pair's_order": {"agree": 0, "disagree": 0, "too_close_to_tell": 1}, "mean_difference": -0.005, "mean_absolute_difference_as_percent_of_the_mean_size": 1.8, "mean_absolute_difference_in_changes_between_members_as_percent_of_their_mean_size": 166.7}, "RPBE against r²SCAN+rVV10": {"on_each_member's_sign": {"agree": 2, "disagree": 0}, "on_each_pair's_order": {"agree": 0, "disagree": 0, "too_close_to_tell": 1}, "mean_difference": 0.74, "mean_absolute_difference_as_percent_of_the_mean_size": 52.7, "mean_absolute_difference_in_changes_between_members_as_percent_of_their_mean_size": 133.3}}}]}